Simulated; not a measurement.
{"formula": "Sr2YCu2FeO7", "space_group": "Ima2", "property": "Bader charges", "method": {"name": "r²SCAN+U (U = 3 eV on Cu and 2.5 eV on Fe), with Bader's analysis of the density", "program": "our DFT code", "known_error": "In our tests on over 100 crystals, our DFT code's and VASP's mean charges of an element differed by 0.01 e in the median, and by about 0.3 e at most, in perchlorates, where our DFT code's match a calculation with all the electrons."}, "notes": ["Sites are numbered by element in the order of the structure's list, and are given only where an element's atoms differ by 0.05 e or more.", "A Bader charge is not an oxidation state: in a salt it's usually smaller, and in an alloy it also counts how the atoms share the space.", "Our own script averages the atoms' charges, and gives any maximum of the density on a bond between two like atoms of a non-metal or metalloid to those atoms.", "The remaining notes are on the crystal's structure and ground state.", "In our tests on ten oxides and oxychlorides of divalent Cu, the gap in r²SCAN with a U missed measured ones by 0.4 eV on average, and was from 1.0 too narrow to 0.4 too wide.", "r²SCAN+U can choose the wrong magnetic order, or give one to a crystal that really has none.", "Where Cu is beyond divalent, the gap and the moments can be false: r²SCAN with a U gave both to LaCuO₃, whose films are paramagnetic metals (Wang et al., arXiv:2504.07369, 2025)."], "caution": "The crystal's structure or ground state is in some doubt; see the notes after the results.", "structure": {"cell": {"a": 22.949, "b": 5.467, "c": 5.391}, "sites": [["Sr", "8c", 0.1498, 0.0138, 0], ["Y", "4a", 0, 0, 0.0033], ["Cu", "8c", 0.0726, 0.5003, 0.0039], ["Fe", "4b", 0.25, 0.5671, 0.956], ["O", "4b", 0.25, 0.6151, 0.6044], ["O", "8c", 0.0613, 0.2454, 0.2497], ["O", "8c", 0.0644, 0.7461, 0.258], ["O", "8c", 0.1744, 0.0407, 0.5223]], "relaxed_in": "r²SCAN+U (U = 3 eV on Cu and 2.5 eV on Fe)", "starting_structure": "a calculated one from the Materials Project"}, "values": {"mean_charges_e": {"Sr": 1.61, "Y": 2.24, "Cu": 1.1, "Fe": 1.73, "O": -1.34}, "charges_of_unlike_sites_e": {"O1": -1.34, "O2": -1.32, "O3": -1.32, "O4": -1.38}, "mean_basin_volumes_Å3": {"Sr": 16.4, "Y": 11.9, "Cu": 9.6, "Fe": 10.4, "O": 13.5}}, "ground_state": {"method": "r²SCAN+U", "program": "our DFT code", "energy_above_hull_meV_per_atom": 7, "magnetic_order": "antiferromagnetic"}, "notes_on_the_results": {"notes": ["The remaining notes are on the crystal's structure and ground state.", "Learned potentials relaxed some other structures of this formula and put them higher, and DFT didn't calculate them, so one may still be lower.", "In rougher runs, whose k-points may differ, another magnetic order has nearly the lowest one's energy, and a gap in r²SCAN+U that is about 0.3 eV narrower."]}, "run_times": {"this_property": ["Our DFT code, r²SCAN+U single point with Bader charges (26 atoms, 147 k-points, spin-polarised): 1.8 min on 16 vCPUs (AMD EPYC)."]}}